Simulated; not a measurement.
{"material": "amorphous ErPrO₃ on AlGaAs₂", "family": "amorphous insulators on silicon, germanium and other cubic channels", "design": {"channel": "AlGaAs2", "host": "Pr", "guest": "Er", "share": 0.5, "nitrogen": 0}, "what": "one cell of amorphous ErPrO₃", "formula": "Er19Pr19O57", "method": "Quenched from the melt with the learned potential PET-MAD, which also gave the vibrations, and relaxed with its cell in r²SCAN (our DFT code). The gap with vibrations is from one snapshot, so its difference from the gap at rest is noisy. A gap is at Γ. It passes over one filled level for every 20 anions, and up to as many empty ones that are spread over fewer than ten atoms. The optical permittivity is from r²SCAN in VASP.", "check_against_measurements": {"summary": "This method failed its check, against internal photoemission from one group on 12 channels and photoemission from seven groups on silicon. Between channels, a change in the insulator's conduction edge over the channel's valence edge was 0.68 eV off (root mean square), where 0.5 was allowed and predicting no change gives 0.70. A change of insulator was 0.69 eV off for electrons, against 0.64, and 0.87 for holes, against 0.92. Without silica, both were about twice as far off as predicting no change. Against internal photoemission, the conduction edges of insulators other than silica lay 0.5 eV too low on silicon, on average, and 0.5 eV too high on germanium. Barriers for holes were 0.7 eV too high on average, and Al₂O₃'s and HfO₂'s on silicon 0.9 to 2.3 eV too high. Nine of the alloy channels weren't compared, SiGe among them. The channel's gap, which the barrier for electrons subtracts, is unchecked, as are the density, the permittivity and the bonds.", "properties": {}}, "known_limit": "Where our DFT code holds a lanthanide's 4f shell in the core, it uses pslibrary's PAW files with an added f projector. That projector was set by agreement with VASP, so a repeat in VASP isn't wholly independent.", "caveats": ["The learned potential treated Er as Y. DFT has Er with its 4f shell in the core, so the edges leave out any 4f levels.", "The learned potential treated Pr as La. DFT has Pr with its 4f shell in the core, so the edges leave out any 4f levels.", "By our own rule, a cell is partly crystallised if its cations' strongest Bragg peak is over half a perfect crystal's. Glassy ones have 0.15 to 0.4 of it, and some lie between.", "The hybrid's gaps of these glasses can miss those of real films by about 2 eV either way. Silica's is 9.9 eV against a measured 8.9 (Afanas'ev and Stesmans, 2000)."], "quench_ps": 13.8, "partly_crystallised": false, "density_g_cm3": 7.375, "optical_permittivity_zz": 3.936, "gap_ev": {"r2scan": 3.605, "hse06": 4.561, "dielectric_dependent_pbe0": 5.329, "dielectric_dependent_pbe0_with_vibrations": 4.967}, "cations": {"Er": {"anions_around": 6.158, "median_bond_angstrom": 2.255}, "Pr": {"anions_around": 6.053, "median_bond_angstrom": 2.406}}, "largest_force_left_ev_angstrom": 0.031, "structure_from_learned_potential": {"lattice_angstrom": [[11.668, 0.0, 0.0], [0.0, 11.668, 0.0], [0.0, 0.0, 11.668]], "sites_fractional": [["O", 0.8608, 0.7886, 0.2007], ["Er", 0.0902, 0.0266, 0.8027], ["Pr", 0.6706, 0.4168, 0.234], ["O", 0.8614, 0.5686, 0.6406], ["Pr", 0.0908, 0.9183, 0.5151], ["Pr", 0.3275, 0.4106, 0.154], ["O", 0.4466, 0.4211, 0.8164], ["O", 0.6248, 0.0746, 0.0322], ["Er", 0.5788, 0.326, 0.6801], ["O", 0.9403, 0.975, 0.916], ["Er", 0.0451, 0.3868, 0.362], ["Pr", 0.4181, 0.9304, 0.3462], ["Pr", 0.1937, 0.6524, 0.9601], ["O", 0.5655, 0.0482, 0.2763], ["O", 0.773, 0.0391, 0.482], ["Er", 0.867, 0.8248, 0.8346], ["O", 0.0015, 0.8426, 0.6992], ["Er", 0.6154, 0.1542, 0.4366], ["Pr", 0.6488, 0.9089, 0.6165], ["O", 0.6856, 0.7372, 0.5047], ["O", 0.522, 0.3411, 0.0989], ["O", 0.9431, 0.2609, 0.4672], ["O", 0.9251, 0.6514, 0.9084], ["O", 0.2487, 0.9694, 0.7221], ["Er", 0.5595, 0.7821, 0.8966], ["O", 0.2143, 0.6309, 0.7582], ["Pr", 0.3428, 0.1139, 0.5931], ["Pr", 0.8373, 0.6876, 0.3741], ["Er", 0.2008, 0.1283, 0.3006], ["O", 0.7554, 0.4524, 0.0442], ["O", 0.2734, 0.3461, 0.6655], ["Pr", 0.7876, 0.6495, 0.0642], ["O", 0.1957, 0.2443, 0.4573], ["Er", 0.479, 0.1561, 0.1404], ["Er", 0.847, 0.1379, 0.6301], ["O", 0.3008, 0.6021, 0.113], ["Er", 0.5927, 0.4235, 0.9421], ["O", 0.4769, 0.4755, 0.3012], ["O", 0.0645, 0.4623, 0.5382], ["Er", 0.0924, 0.2376, 0.0225], ["O", 0.7023, 0.7753, 0.7602], ["O", 0.0467, 0.0026, 0.313], ["O", 0.7439, 0.0352, 0.7554], ["O", 0.1371, 0.0573, 0.0161], ["Pr", 0.2221, 0.6512, 0.3906], ["Pr", 0.5286, 0.6105, 0.4421], ["O", 0.1576, 0.8145, 0.0506], ["O", 0.0248, 0.7268, 0.4427], ["O", 0.1429, 0.2065, 0.8157], ["O", 0.7302, 0.825, 0.9845], ["O", 0.5009, 0.8511, 0.084], ["Pr", 0.3097, 0.945, 0.012], ["O", 0.7169, 0.2471, 0.309], ["Pr", 0.8735, 0.437, 0.8492], ["Er", 0.3435, 0.3629, 0.4289], ["O", 0.64, 0.4769, 0.5442], ["O", 0.3475, 0.5382, 0.504], ["O", 0.6663, 0.6313, 0.2508], ["O", 0.2271, 0.7676, 0.5555], ["O", 0.3989, 0.7323, 0.3353], ["O", 0.8703, 0.4847, 0.3575], ["O", 0.3303, 0.0237, 0.1947], ["O", 0.5831, 0.6158, 0.9886], ["Er", 0.6808, 0.6151, 0.6711], ["Pr", 0.6853, 0.9296, 0.1539], ["O", 0.7116, 0.253, 0.5755], ["Er", 0.0943, 0.2852, 0.6245], ["Er", 0.3359, 0.8026, 0.7143], ["Er", 0.3474, 0.522, 0.6909], ["O", 0.4751, 0.2595, 0.5122], ["Er", 0.3177, 0.2759, 0.8454], ["O", 0.0328, 0.0891, 0.6312], ["O", 0.2609, 0.0051, 0.439], ["O", 0.454, 0.1877, 0.7365], ["Pr", 0.0076, 0.9225, 0.1202], ["O", 0.2081, 0.4651, 0.3152], ["O", 0.914, 0.316, 0.6971], ["Pr", 0.4778, 0.6684, 0.154], ["O", 0.3528, 0.2467, 0.2665], ["O", 0.0652, 0.2477, 0.2209], ["O", 0.5014, 0.9193, 0.7741], ["Pr", 0.0455, 0.645, 0.6349], ["O", 0.2239, 0.3672, 0.9898], ["O", 0.8482, 0.0516, 0.1385], ["Er", 0.8313, 0.4068, 0.5383], ["O", 0.9283, 0.2821, 0.9607], ["O", 0.5021, 0.0082, 0.5165], ["Er", 0.5507, 0.088, 0.8545], ["O", 0.4813, 0.6684, 0.6751], ["O", 0.6911, 0.468, 0.7843], ["Pr", 0.8893, 0.1354, 0.3192], ["O", 0.3969, 0.1334, 0.9659], ["O", 0.655, 0.2524, 0.8546], ["Pr", 0.8051, 0.1313, 0.9513], ["O", 0.3521, 0.7681, 0.902]]}, "structure_after_r2scan": {"lattice_angstrom": [[11.474, 0.005, 0.178], [0.005, 11.785, 0.07], [0.178, 0.07, 11.271]], "sites_fractional": [["O", 0.8599, 0.7881, 0.2038], ["Er", 0.0937, 0.0346, 0.8132], ["Pr", 0.6637, 0.416, 0.237], ["O", 0.8569, 0.5904, 0.5981], ["Pr", 0.0841, 0.9143, 0.5097], ["Pr", 0.3287, 0.4098, 0.1551], ["O", 0.4535, 0.4246, 0.8139], ["O", 0.6228, 0.0713, 0.0287], ["Er", 0.5784, 0.3293, 0.6741], ["O", 0.9393, 0.9673, 0.9108], ["Er", 0.039, 0.3834, 0.3637], ["Pr", 0.4142, 0.931, 0.349], ["Pr", 0.1866, 0.654, 0.9672], ["O", 0.5641, 0.0468, 0.279], ["O", 0.7745, 0.0429, 0.481], ["Er", 0.8734, 0.8154, 0.8347], ["O", 0.9881, 0.8272, 0.6814], ["Er", 0.6131, 0.152, 0.4377], ["Pr", 0.6537, 0.9118, 0.6159], ["O", 0.68, 0.7437, 0.5007], ["O", 0.5223, 0.3407, 0.096], ["O", 0.9422, 0.2581, 0.4728], ["O", 0.939, 0.6434, 0.9079], ["O", 0.254, 0.9635, 0.7517], ["Er", 0.564, 0.7848, 0.8981], ["O", 0.2156, 0.6328, 0.7605], ["Pr", 0.3366, 0.113, 0.5988], ["Pr", 0.8392, 0.6743, 0.3846], ["Er", 0.201, 0.129, 0.3048], ["O", 0.7596, 0.4514, 0.044], ["O", 0.2776, 0.3541, 0.6611], ["Pr", 0.7844, 0.6504, 0.07], ["O", 0.1976, 0.2375, 0.4673], ["Er", 0.4788, 0.156, 0.1409], ["Er", 0.8494, 0.143, 0.6261], ["O", 0.2805, 0.6073, 0.1409], ["Er", 0.6001, 0.4227, 0.9373], ["O", 0.4697, 0.4835, 0.2951], ["O", 0.0532, 0.4522, 0.5441], ["Er", 0.0975, 0.2377, 0.0267], ["O", 0.708, 0.7734, 0.7591], ["O", 0.044, 0.0044, 0.3151], ["O", 0.7394, 0.0425, 0.7546], ["O", 0.1344, 0.0613, 0.0138], ["Pr", 0.2265, 0.6451, 0.3668], ["Pr", 0.5254, 0.617, 0.4429], ["O", 0.1543, 0.8219, 0.0424], ["O", 0.0366, 0.7193, 0.4249], ["O", 0.1525, 0.209, 0.8126], ["O", 0.7323, 0.8207, 0.9854], ["O", 0.5009, 0.8511, 0.0853], ["Pr", 0.3138, 0.9459, 0.0029], ["O", 0.7093, 0.2413, 0.3004], ["Pr", 0.884, 0.4344, 0.8656], ["Er", 0.3368, 0.3639, 0.44], ["O", 0.6364, 0.4788, 0.5427], ["O", 0.3403, 0.5413, 0.5042], ["O", 0.6635, 0.6292, 0.2519], ["O", 0.2269, 0.7729, 0.5544], ["O", 0.4043, 0.7386, 0.3314], ["O", 0.868, 0.4747, 0.3537], ["O", 0.3286, 0.0269, 0.1933], ["O", 0.5891, 0.6139, 0.982], ["Er", 0.6824, 0.6176, 0.6687], ["Pr", 0.6847, 0.9273, 0.1575], ["O", 0.7131, 0.2548, 0.5713], ["Er", 0.0943, 0.2842, 0.6302], ["Er", 0.3355, 0.799, 0.7153], ["Er", 0.3498, 0.5263, 0.6929], ["O", 0.4751, 0.2605, 0.5078], ["Er", 0.3237, 0.2827, 0.8452], ["O", 0.0357, 0.0868, 0.6369], ["O", 0.2558, 0.0085, 0.4435], ["O", 0.4558, 0.1932, 0.7348], ["Pr", 0.0048, 0.9236, 0.1263], ["O", 0.2054, 0.4543, 0.3203], ["O", 0.9126, 0.3129, 0.7051], ["Pr", 0.4712, 0.6665, 0.1474], ["O", 0.35, 0.2472, 0.2678], ["O", 0.0642, 0.2458, 0.2246], ["O", 0.5028, 0.9209, 0.7807], ["Pr", 0.0544, 0.6445, 0.626], ["O", 0.2206, 0.3744, 0.9876], ["O", 0.8444, 0.0501, 0.1373], ["Er", 0.8332, 0.4087, 0.5472], ["O", 0.9326, 0.2743, 0.9706], ["O", 0.4982, 0.0076, 0.5231], ["Er", 0.5531, 0.0923, 0.8499], ["O", 0.4813, 0.6704, 0.6682], ["O", 0.7095, 0.4679, 0.7761], ["Pr", 0.8872, 0.1414, 0.3145], ["O", 0.3959, 0.1398, 0.9664], ["O", 0.6542, 0.2561, 0.8544], ["Pr", 0.8061, 0.1261, 0.9467], ["O", 0.3592, 0.7567, 0.9076]]}, "run_times": ["r²SCAN and HSE06 on the channel's crystal in our DFT code (8 atoms): 41 s on 16 vCPUs (AMD EPYC).", "melt, quench and vibrations of the glass with PET-MAD, 6 runs (95 atoms): 761 to 2,011 s each on 4 vCPUs (AMD EPYC, Intel Xeon).", "r²SCAN relaxation of the glass in our DFT code, 6 runs (95 atoms): 134 to 705 s each on 16 vCPUs (AMD EPYC, Intel Xeon).", "levels of the glass in our DFT code, once with HSE06 and twice with dielectric-dependent PBE0, 6 runs (95 atoms): 256 to 646 s each on 16 vCPUs (AMD EPYC, Intel Xeon).", "melt and quench of the insulator on the channel with PET-MAD, 10 runs (220 atoms): 600 to 1,286 s each on 16 vCPUs (AMD EPYC, Intel Xeon).", "r²SCAN relaxation of the stack in our DFT code, 10 runs (220 atoms): 329 to 765 s each on 16 vCPUs (AMD EPYC, Intel Xeon)."]}